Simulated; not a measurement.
{"material": "amorphous Si₈₅Sr₁₅ oxynitride with 62% N", "family": "silicate glasses and oxynitrides", "design": {"base": "Si", "second": "Sr", "second_percent": 15, "third": null, "third_percent": 0, "fourth": null, "fourth_percent": 0, "nitrogen": 62}, "nominal_atomic_percent": {"N": 36.3, "O": 22.25, "Si": 35.24, "Sr": 6.22}, "method": "One cell of this glass, which learned potentials quenched from the melt and DFT then relaxed. One cell's values scatter about the glass's. Springs kept the hot anions from pairing. So fast a quench leaves more disorder than a real glass has, and the composition may really crystallise or unmix. VASP then calculated the cells in r²SCAN+rVV10 at one k-point, without spin. A cell counts as relaxed if no force is over 0.15 eV/Å. A learned potential proposes how the ions follow a strain or a field, and directions in which it slides are pinned. That can leave one cell's modulus a fifth too high. The moduli are Voigt's averages, an upper bound. Neighbours are counted within 1.32 times the cation's usual distance to its three nearest anions, and their means are over the cations. The mean bond length averages each kind of bond's median. The formation energy is from the elements' crystals and molecules, whose runs had their own cutoff and k-meshes, with no correction. The electrons' responses are plain r²SCAN's. The spectrum is of independent electrons on a finer mesh, with the empty bands raised by HSE06's shift. Tauc's line is fitted where α is 30,000 to 200,000 per cm, and no gap is given where it ends well below the cells' lowest transitions. The index is at 633 nm, from ε∞ in a finite field, with that spectrum's dispersion.", "check_against_measurements": {"summary": "Against measurements on dense films and bulk glasses of oxides and oxynitrides, this method's mean error, and its root-mean-square error in a change, were: density 1% low and 5% (45 cases); Young's modulus 18% low and 21% (29 cases); index 1% high and 3% (34 cases); dielectric constant κ 3% low and 37% (76 cases); Tauc gap 13% low and 23% (31 cases, and 1 with no value). Over amorphous materials of all sorts, they were 1% high and 2% for 50 bond lengths, and 1% high and 13% for 53 coordination numbers. No formation energy or thermal conductivity was compared.", "properties": {"density": {"bar": "met", "least_change_taken_as_resolved": "12%"}, "Young's modulus": {"bar": "missed, with an error in a change of 21% (23% among films), against a bar of 11% and 64% for predicting no change", "least_change_taken_as_resolved": "26%"}, "refractive index": {"bar": "missed, with an error in a change of 4.1% among films, against a bar of 3.5% and 19% for predicting no change", "least_change_taken_as_resolved": "7%"}, "dielectric constant κ": {"bar": "missed, with an error in a change of 37% (45% among films), against a bar of 15% and 90% for predicting no change", "least_change_taken_as_resolved": "45%"}, "Tauc gap": {"bar": "missed, with an error in a change of 23%, against a bar of 9% and 39% for predicting no change", "least_change_taken_as_resolved": "26%"}, "mean bond length": {"bar": "missed, with an error in a change of 2.7% among films, against a bar of 2% and 22% for predicting no change", "least_change_taken_as_resolved": "4%"}, "mean coordination number": {"bar": "missed, with an error in a change of 13% (15% among films), against a bar of 10% and 69% for predicting no change", "least_change_taken_as_resolved": "17%"}}}, "atoms_in_the_cell": {"N": 36, "O": 22, "Si": 35, "Sr": 6}, "density_g_per_cm3": 3.263, "youngs_modulus_gpa": 165.39, "mean_coordination": 4.561, "mean_bond_length_angstrom": 1.983, "formation_energy_ev_per_atom": -1.812, "static_dielectric_constant": 9.056, "refractive_index": 1.876, "tauc_gap_ev": 4.92, "bulk_modulus_gpa": 115.233, "shear_modulus_gpa": 65.59, "electronic_dielectric_constant": 3.433, "hse06_gap_between_levels_at_gamma_ev": 4.33, "failures": [], "structure_from_the_learned_potential": {"cubic_cell_side_angstrom": 10.65, "positions_angstrom": {"N": [[3.656, 10.58, 5.131], [8.383, 0.239, 5.195], [7.376, 4.921, 2.227], [2.138, 6.182, 3.395], [6.592, 3.882, 10.237], [0.538, 4.238, 4.276], [9.867, 6.905, 9.232], [3.781, 5.972, 6.204], [7.005, 8.199, 9.172], [7.17, 7.567, 3.194], [8.472, 7.034, 0.605], [0.454, 6.144, 1.188], [2.206, 8.054, 5.182], [8.428, 3.296, 7.89], [5.816, 4.097, 7.33], [5.985, 1.63, 8.734], [7.294, 2.443, 3.57], [1.904, 6.708, 8.349], [10.307, 5.611, 6.712], [6.011, 6.521, 0.639], [10.541, 1.476, 3.655], [2.82, 7.366, 0.74], [4.807, 9.096, 10.52], [9.643, 0.318, 7.791], [3.709, 2.074, 7.142], [10.234, 2.825, 6.308], [2.303, 4.728, 10.214], [8.597, 4.737, 5.002], [2.046, 1.961, 0.012], [4.029, 9.483, 2.582], [1.994, 3.805, 1.873], [4.499, 2.15, 2.958], [5.775, 4.4, 4.507], [6.476, 1.355, 0.953], [1.805, 10.535, 6.776], [4.328, 6.673, 9.081]], "O": [[10.425, 3.513, 0.347], [4.365, 2.73, 10.547], [10.532, 8.718, 0.488], [6.202, 1.546, 6.076], [0.233, 2.414, 8.784], [10.344, 7.001, 4.361], [6.14, 0.297, 3.605], [3.275, 4.123, 4.216], [2.253, 9.968, 0.693], [10.634, 8.42, 7.162], [10.486, 0.648, 0.225], [3.744, 8.603, 7.218], [6.352, 6.611, 5.747], [1.905, 2.167, 5.197], [5.625, 8.9, 4.912], [7.613, 5.694, 8.59], [4.521, 6.867, 3.796], [9.017, 9.952, 2.735], [1.125, 9.793, 9.096], [4.77, 4.478, 1.858], [10.639, 9.573, 4.694], [1.169, 8.416, 2.663]], "Si": [[2.834, 1.158, 6.058], [9.177, 4.175, 6.608], [0.436, 2.108, 10.385], [7.064, 4.178, 8.604], [3.493, 7.018, 7.616], [9.599, 0.137, 3.946], [4.772, 9.973, 3.95], [3.178, 6.701, 4.675], [2.846, 9.367, 6.066], [10.191, 5.477, 4.918], [5.372, 2.361, 7.299], [2.834, 6.376, 9.929], [9.695, 1.989, 7.714], [0.761, 9.956, 0.012], [5.548, 7.665, 9.98], [6.114, 4.837, 0.958], [4.623, 3.745, 3.383], [8.104, 6.964, 9.489], [5.456, 5.204, 6.011], [3.634, 8.951, 1.046], [2.966, 3.291, 0.421], [1.948, 4.513, 3.389], [10.1, 7.179, 0.265], [0.367, 10.014, 7.635], [5.95, 7.399, 4.304], [7.381, 4.163, 3.807], [6.045, 1.687, 2.514], [7.146, 1.22, 4.769], [7.352, 6.62, 1.833], [5.947, 2.267, 10.309], [0.329, 2.55, 4.798], [0.214, 6.902, 7.855], [0.788, 8.27, 4.225], [0.938, 4.581, 0.731], [1.721, 7.033, 1.986]], "Sr": [[2.261, 0.974, 2.618], [8.487, 8.376, 5.236], [7.37, 9.668, 1.171], [1.961, 3.951, 7.521], [3.538, 0.406, 9.26], [7.206, 10.347, 7.738]]}}, "structure_relaxed_by_dft": {"cubic_cell_side_angstrom": 10.637, "positions_angstrom": {"N": [[3.656, 10.563, 5.127], [8.381, 0.253, 5.198], [7.362, 4.92, 2.225], [2.134, 6.182, 3.391], [6.578, 3.872, 10.221], [0.536, 4.244, 4.281], [9.864, 6.887, 9.227], [3.781, 5.964, 6.197], [7.001, 8.19, 9.156], [7.175, 7.565, 3.192], [8.467, 7.037, 0.606], [0.451, 6.134, 1.201], [2.198, 8.041, 5.179], [8.416, 3.288, 7.885], [5.811, 4.094, 7.317], [5.971, 1.627, 8.716], [7.285, 2.439, 3.559], [1.906, 6.695, 8.337], [10.283, 5.621, 6.702], [6.009, 6.515, 0.636], [10.522, 1.486, 3.631], [2.819, 7.356, 0.737], [4.804, 9.09, 10.493], [9.617, 0.31, 7.789], [3.693, 2.078, 7.137], [10.228, 2.818, 6.303], [2.303, 4.717, 10.209], [8.583, 4.733, 5.001], [2.035, 1.945, 0.029], [4.029, 9.48, 2.575], [1.989, 3.791, 1.88], [4.49, 2.136, 2.957], [5.771, 4.397, 4.495], [6.464, 1.336, 0.944], [1.794, 10.524, 6.764], [4.327, 6.662, 9.073]], "O": [[10.398, 3.505, 0.353], [4.351, 2.7, 10.527], [10.53, 8.706, 0.491], [6.179, 1.549, 6.06], [0.244, 2.406, 8.776], [10.324, 7.006, 4.344], [6.141, 0.295, 3.599], [3.273, 4.132, 4.218], [2.258, 9.958, 0.689], [10.625, 8.409, 7.154], [10.451, 0.642, 0.225], [3.744, 8.595, 7.215], [6.354, 6.603, 5.741], [1.905, 2.161, 5.17], [5.631, 8.896, 4.913], [7.609, 5.689, 8.577], [4.519, 6.866, 3.791], [9.011, 9.934, 2.739], [1.127, 9.784, 9.085], [4.763, 4.451, 1.848], [10.629, 9.579, 4.696], [1.175, 8.427, 2.66]], "Si": [[2.829, 1.157, 6.045], [9.166, 4.17, 6.605], [0.426, 2.102, 10.382], [7.055, 4.171, 8.594], [3.494, 7.005, 7.609], [9.587, 0.15, 3.946], [4.776, 9.966, 3.945], [3.176, 6.687, 4.67], [2.837, 9.353, 6.064], [10.174, 5.483, 4.913], [5.357, 2.363, 7.288], [2.833, 6.361, 9.92], [9.687, 1.983, 7.706], [0.763, 9.949, 0.013], [5.545, 7.655, 9.962], [6.107, 4.831, 0.954], [4.615, 3.732, 3.384], [8.102, 6.957, 9.478], [5.454, 5.194, 5.999], [3.637, 8.94, 1.042], [2.96, 3.276, 0.432], [1.942, 4.511, 3.387], [10.092, 7.169, 0.271], [0.361, 10.005, 7.629], [5.95, 7.395, 4.295], [7.376, 4.155, 3.8], [6.039, 1.676, 2.507], [7.14, 1.223, 4.764], [7.348, 6.615, 1.833], [5.936, 2.26, 10.294], [0.324, 2.554, 4.785], [0.216, 6.893, 7.848], [0.785, 8.273, 4.221], [0.929, 4.572, 0.739], [1.719, 7.034, 1.985]], "Sr": [[2.239, 0.944, 2.631], [8.469, 8.384, 5.233], [7.406, 9.661, 1.133], [1.959, 3.949, 7.499], [3.531, 0.405, 9.249], [7.179, 10.329, 7.734]]}}, "run_times": ["melt and quench on the learned potential PET-MAD-S 1.6 (with VASP's single points, to correct its pressure), 6 runs (99 to 101 atoms): 4,433 to 7,706 s each on 4 vCPUs (AMD EPYC, Intel Xeon).", "r²SCAN+rVV10 relaxation in VASP, 6 runs (99 to 101 atoms): 274 to 1,315 s each on 16 vCPUs (AMD EPYC, Intel Xeon).", "r²SCAN response to a field in VASP, 4 runs (99 atoms): 611 to 1,032 s each on 16 vCPUs (AMD EPYC, Intel Xeon).", "r²SCAN+rVV10 force constants in VASP, 4 runs (99 atoms): 481 to 668 s each on 16 vCPUs (AMD EPYC, Intel Xeon).", "r²SCAN+rVV10 elastic constants in VASP, 6 runs (99 to 101 atoms): 609 to 960 s each on 16 vCPUs (AMD EPYC, Intel Xeon).", "HSE06 levels in VASP, 4 runs (99 atoms): 109 to 138 s each on 16 vCPUs (AMD EPYC, Intel Xeon).", "r²SCAN optical spectrum in VASP, 4 runs (99 atoms): 340 to 716 s each on 16 vCPUs (AMD EPYC, Intel Xeon)."]}